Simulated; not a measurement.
{"formula": "K2Na2CeO4", "space_group": "C2/m", "property": "orbital make-up of the electronic states", "method": {"name": "r²SCAN, with Löwdin's projections of the states", "program": "our DFT code", "known_error": "In our tests on 61 crystals, our DFT code and VASP agreed within 0.05 eV on a centre and 1 point on a share nine times in ten, but another choice of orbitals often changes a share by 10 to 60% of itself, and typically moves a centre by 0.1 eV, or by 0.3 for an early metal's d and 0.7 for a metal's p."}, "notes": ["Our DFT code projects the states on free atoms' orbitals, made orthogonal by Löwdin's method, and our own script averages over energy, so counts and shares are approximate.", "A shell's centre is the mean energy of the middle 80% of its filled states, over all its element's atoms, and its marks are the means around their 10% and 90% points. Its count includes its share of the bonds, so a formally empty shell has one too.", "What a shell has below the lowest energy that is counted, as in the 2s bands of N, O and F, is left out, so its count can be short.", "Energies are from the valence-band top, and states are counted down to −12 eV, or −17 for K 3p. A shell may have gaps between its marks, so its centre is a mean and needn't be a level. Weight in a distant band can pull a mark far out, and the centre too.", "The shares of the highest filled and the lowest empty state are means over any states that are degenerate with them. Those within 0.3 eV can differ, since a flatter band nearby can outweigh that state.", "The rest of the states lies in shells that aren't named, such as most elements' outer s, or in no orbital, as between the atoms. Most metals' empty p shells aren't projected on, so their neighbours' counts and shares take in part of that weight.", "The d shell of Ce is wide enough to take in part of the neighbours' states, so its weight in the filled states can be too high.", "These states are calculated without spin–orbit coupling, which would split Ce 4f.", "The remaining notes are on the crystal's structure and ground state.", "The gap in r²SCAN is typically 20 to 30% too narrow, by our tests."], "structure": {"cell": {"a": 12.542, "b": 3.656, "c": 8.759, "beta": 127.1}, "sites": [["K", "4i", 0.1822, 0, 0.7928], ["Na", "4i", 0.3536, 0, 0.6153], ["Ce", "2a", 0, 0, 0], ["O", "4i", 0.198, 0, 0.2833], ["O", "4i", 0.4375, 0, 0.0997]], "relaxed_in": "r²SCAN", "starting_structure": "a calculated one from the Alexandria database"}, "values": {"filled_shells": {"K 3p": {"electrons_per_atom": 6.0, "centre_eV": -12.45, "lower_mark_eV": -12.8, "upper_mark_eV": -12.3}, "Ce 5d": {"electrons_per_atom": 1.5, "centre_eV": -1.66, "lower_mark_eV": -2.1, "upper_mark_eV": -0.8}, "Ce 4f": {"electrons_per_atom": 0.9, "centre_eV": -0.52, "lower_mark_eV": -1.2, "upper_mark_eV": -0.1}, "O 2p": {"electrons_per_atom": 5.0, "centre_eV": -0.88, "lower_mark_eV": -1.9, "upper_mark_eV": -0.2}}, "shares_within_0.3_eV_of_the_valence_band_top_percent": {"O 2p": 87, "Ce 4f": 7, "the rest": 6}, "shares_within_0.3_eV_of_the_conduction_band_bottom_percent": {"Ce 4f": 96, "O 2p": 1, "the rest": 2}, "shares_of_the_highest_filled_state_percent": {"O 2p": 82, "Ce 4f": 10, "the rest": 8}, "shares_of_the_lowest_empty_state_percent": {"Ce 4f": 94, "the rest": 6}}, "ground_state": {"method": "r²SCAN", "program": "our DFT code", "energy_above_hull_meV_per_atom": 8, "magnetic_order": "none"}, "notes_on_the_results": {"notes": ["The highest energy at which K 3p holds most of the states is −12.18 eV, and the next band begins 9.85 eV above that."]}, "run_times": {"this_property": ["Our DFT code, r²SCAN single point with density of states (9 atoms, 8×8×8 k-mesh, 17×17×17 k-mesh for the density of states): 1.8 min on 16 vCPUs (Intel Xeon)."]}}